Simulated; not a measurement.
{"formula": "PtAu2Al6", "space_group": "Immm", "property": "Mössbauer parameters", "of": {"nucleus": "197Au"}, "method": {"name": "r²SCAN", "program": "dft", "known_error": "Those of linear gold(I) were 11 to 38% too small, and those of square-planar gold(III) up to 1.9 mm/s off, most of all where the measured one is near zero."}, "notes": ["Spin–orbit coupling is left out, which can move the gradients at and beside Pt and Au. In our tests it moved some heavy elements' by next to nothing, and Bi's in Bi₂Se₃ by over half.", "The line was fitted to shifts from −1.47 to +2.45 mm/s, so one outside that range may be further off."], "values": {"sites": {"Au": {"isomer_shift_mm_per_s": null, "quadrupole_splitting_mm_per_s": 0.1, "Vzz_1e21_V_per_m2": 0.91, "asymmetry": 0.37, "Vzz_axis": "along c"}}}, "structure": {"cell": {"a": 4.23, "b": 5.969, "c": 12.698}, "sites": [["Pt", "2a", 0, 0, 0], ["Au", "4i", 0, 0, 0.3333], ["Al", "4h", 0, 0.2594, 0.5], ["Al", "8l", 0, 0.2454, 0.1631]], "relaxed_in": "r²SCAN", "starting_structure": "a calculated one from the Alexandria database"}, "ground_state": {"method": "r²SCAN", "program": "dft", "energy_above_hull_meV_per_atom": 0, "magnetic_order": "none"}, "notes_on_the_results": {"notes": ["The parameters are for atoms at rest. Velocities are for the γ ray of 77.3 keV. The splitting has the sign of eQVzz, for the ground level's tabulated quadrupole moment Q of +547 mb (Stone, IAEA, INDC(NDS)-0833, 2021).", "At Au the isomer shift comes out as +5.97 mm/s.", "At Au, a coarser mesh of k-points changes the quadrupole splitting by 0.02 mm/s.", "By Löwdin's projections in the DFT code, Au's d orbitals hold 9.51 electrons, and dxy + dx²−y² − (dxz + dyz)/2 − dz² is 0.00, with z along the axis of Vzz. These counts move charge from anions to cations, so they compare only between sites with like neighbours, and to about 0.03 electron. A positive imbalance makes Vzz more positive, but uneven p orbitals, which aren't counted, often outweigh it.", "The isomer shift is against a source in Pt, from the density at the nucleus by a straight line that is fitted to the measured shifts of 12 sites. It misses those by nearly a fifth of their range, so the shift isn't given as a value."]}, "run_times": {"this_property": ["r²SCAN single point with electric field gradients (9 atoms, 2,560 k-points): 1.8 min on 4 vCPUs (Intel Xeon).", "r²SCAN single point with electric field gradients on a coarser k-mesh as a check (9 atoms, 1,125 k-points): 27 s on 4 vCPUs (Intel Xeon).", "r²SCAN single point (9 atoms, 540 k-points): 19 s on 4 vCPUs (AMD EPYC).", "Together these used 10 vCPU-minutes."]}}